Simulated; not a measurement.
{"formula": "C16H4F10N4", "space_group": "P-1", "property": "relaxed structure and formation energy", "method": {"name": "r²SCAN+rVV10", "program": "dft", "known_error": "On molecular and organic crystals with hydrogen in our tests, none with a Hubbard U, it put 14 formation energies 0.1 eV per atom below their measured enthalpies, and made volumes 5% too small, on average. Its competing phases and elements may have used any of our builds. Put on one zero, their energies agreed within 0.13 meV per atom in nine of ten, but about one magnetic run in fifty ended in another state."}, "notes": ["A learned potential took the relaxation's first steps, and DFT finished it. No distortion of lower symmetry was looked for, except any that an order of spins or orbitals brings, so the crystal may be unstable against one.", "The hull is built from a list of measured and predicted phases of these elements, in the same method. Most of those were relaxed by a learned potential and then loosely by DFT, which in a few left the potential's cell as it was.", "The cohesive energy is relative to free atoms, and not to free molecules.", "An organic compound can lie far above the hull and still keep, since its bonds change only over high barriers.", "The groups are judged by their atoms' distances, and leave out bonds to metals.", "A label such as C1 counts that element's sites, in the structure's order.", "The formation energy is relative to graphite, H₂ molecules, N₂ molecules and F₂ molecules.", "Our list of phases has no other structure of this formula, so none was compared.", "In a crystal of molecules, the gap in r²SCAN+rVV10 was typically 35 to 45% narrower than by G₀W₀ in our tests."], "values": {"formation_energy_eV_per_atom": -0.646, "energy_above_hull_meV_per_atom": 212, "cohesive_energy_eV_per_atom": 5.37, "band_gap_eV": 2.25, "gap_is_direct": false, "least_direct_gap_eV": 2.28, "density_g_per_cm3": 2.1, "volume_Å3_per_atom": 10.3, "magnetic_order": "none", "covalent_groups_of_non_metals_per_formula_unit": {"C16H4F10N4": 1}, "dimensions_of_bonding": 0, "is_polar": false, "nearest_neighbours_Å": {"C–H": 1.08, "C–F": 1.33, "C–N": 1.33, "C–C": 1.36}, "neighbours": {"C1": "2 N at 1.33 Å (130° apart) and 1 C at 1.52 Å", "C2": "3 F (2 at 1.33 and 1 at 1.34 Å) and 1 C at 1.55 Å", "C3 and C5": "1 N at 1.34 Å and 2 C at 1.41 to 1.43 Å", "C4": "2 F at 1.34 and 1.36 Å (108° apart) and 2 C at 1.52 and 1.55 Å", "C6 and C8": "1 H at 1.08 to 1.09 Å and 2 C at 1.36 to 1.43 Å (C–C–C 120 to 121°)", "C7": "3 C (1 at 1.40 and 2 at 1.41 Å)", "H1 and H2": "1 C at 1.08 to 1.09 Å", "N1 and N2": "2 C at 1.33 to 1.34 Å (116° apart)", "F1, F2, F3, F4 and F5": "1 C at 1.33 to 1.36 Å"}, "lowest_mixture_of_other_formulas": [{"formula": "C", "share_of_atoms": 0.414}, {"formula": "CF4", "space_group": "C2/c", "share_of_atoms": 0.284, "formation_energy_eV_per_atom": -2.036, "structure_is_from": "the Materials Project"}, {"formula": "NH4(HF)3F", "space_group": "R3c", "share_of_atoms": 0.202, "formation_energy_eV_per_atom": -1.365, "structure_is_from": "the Materials Project"}, {"formula": "N2", "space_group": "P4_2/mnm", "share_of_atoms": 0.101, "formation_energy_eV_per_atom": -0.047, "structure_is_from": "the Materials Project"}], "energy_above_that_mixture_meV_per_atom": 212}, "measured": ["Measured at 100 K: a = 4.881 Å, b = 7.116 Å, c = 10.683 Å, α = 86.32°, β = 83.46° and γ = 88.65° (Journal of Organic Chemistry, 2012; COD 4027307). The relaxed volume is 4.8% smaller. In the measured cell, the relaxed fractional coordinates put every atom but H within 0.08 Å of its measured place, and every H within 0.18 Å. A measured place of H is often rough, above all where it was found with X-rays, which hardly see H and put it too near the atom that it is bonded to.", "Measured: volume 10.82 Å³/atom (100 K, diffraction)."], "structure": {"cell": {"a": 4.786, "b": 7.011, "c": 10.519, "alpha": 86.58, "beta": 83.93, "gamma": 89.34}, "sites": [["C", "2i", 0.0308, 0.3823, 0.2893], ["C", "2i", 0.1518, 0.2062, 0.0838], ["C", "2i", 0.2489, 0.7018, 0.5291], ["C", "2i", 0.2618, 0.3246, 0.1876], ["C", "2i", 0.2956, 0.3972, 0.6483], ["C", "2i", 0.342, 0.8303, 0.4223], ["C", "2i", 0.3873, 0.5245, 0.5438], ["C", "2i", 0.4372, 0.2174, 0.6628], ["H", "2i", 0.231, 0.9652, 0.411], ["H", "2i", 0.3653, 0.1223, 0.7442], ["N", "2i", 0.0347, 0.7481, 0.6152], ["N", "2i", 0.0818, 0.4466, 0.7332], ["F", "2i", 0.062, 0.7044, 0.9654], ["F", "2i", 0.0645, 0.035, 0.1356], ["F", "2i", 0.3564, 0.1792, 0.9904], ["F", "2i", 0.3908, 0.4793, 0.1283], ["F", "2i", 0.4591, 0.2141, 0.2417]], "relaxed_in": "r²SCAN+rVV10", "before_relaxation": {"source": "a measured one from the Crystallography Open Database", "space_group": "P-1", "cell": {"a": 4.881, "b": 7.116, "c": 10.683, "alpha": 86.32, "beta": 83.46, "gamma": 88.65}, "sites": [["C", "2i", 0.0242, 0.382, 0.2906], ["C", "2i", 0.1488, 0.2079, 0.0889], ["C", "2i", 0.2508, 0.6998, 0.5291], ["C", "2i", 0.253, 0.3242, 0.1904], ["C", "2i", 0.2993, 0.3996, 0.647], ["C", "2i", 0.3415, 0.8268, 0.4227], ["C", "2i", 0.3879, 0.5244, 0.5437], ["C", "2i", 0.4411, 0.2207, 0.6616], ["H", "2i", 0.242, 0.949, 0.4125], ["H", "2i", 0.379, 0.139, 0.7323], ["N", "2i", 0.0386, 0.7471, 0.6143], ["N", "2i", 0.0878, 0.4483, 0.7319], ["F", "2i", 0.0575, 0.7029, 0.9611], ["F", "2i", 0.0604, 0.0413, 0.1403], ["F", "2i", 0.3512, 0.178, 0.9977], ["F", "2i", 0.3789, 0.4764, 0.1313], ["F", "2i", 0.4473, 0.2162, 0.244]]}}, "notes_on_the_results": {"notes": ["The strongest bonds, judged by their lengths, form separate C₁₆H₄N₄F₁₀ groups, and the shortest contact between those is H–N at 2.38 Å. Between atoms other than H it is F–F at 2.79 Å.", "No moments survive from a start with parallel spins.", "The band gap is indirect, from a point near k = (−0.38, 0.14, 0.15) to the zone-boundary point k = (0, 0.5, 0.5). The least direct gap lies at the zone-boundary point k = (0, 0.5, 0.5). Here k is in the reciprocal axes of the conventional cell."]}, "run_times": {"relaxation_and_ground_state": ["The learned potential PET-MAD, first guess at the structure, which DFT may not use (34 atoms): 31 s on 4 vCPUs (AMD EPYC).", "r²SCAN+rVV10 single point (34 atoms, 30 k-points, spin-polarised): 10 s on 16 vCPUs (AMD EPYC).", "r²SCAN+rVV10 relaxation, 2 runs (34 atoms): 16 s (120 k-points, 2 steps) and 20 s (30 k-points, 13 steps) on 16 vCPUs (AMD EPYC).", "r²SCAN+rVV10 single point with band energies, 2 runs (34 atoms, 30 k-points): 11 s (bands at 29 k-points) and 19 s (bands at 132 k-points) on 16 vCPUs (AMD EPYC).", "Together these used 22 vCPU-minutes."]}}